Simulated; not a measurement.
{"formula": "CsCO2N4", "space_group": "P-1", "property": "effective masses", "method": {"name": "r²SCAN without spin–orbit coupling or phonons, as the bare bands' conductivity masses, averaged over each edge's carriers at 300 K", "program": "The DFT code and BoltzTraP2 26.3.1"}, "notes": ["A carrier's mass is the harmonic mean over directions.", "The distance to the next band is the least at one k-point, among the states within 0.1 eV of the edge.", "A density-of-states mass gives the effective density of states at 300 K, and can lie under the conductivity mass where a band isn't parabolic.", "Values are capped at 50 mₑ. A heavier mass is only rough, and the interpolation's noise can make it far too light.", "Coordinates of k are in the reciprocal axes of the conventional cell.", "The remaining notes are on the crystal's structure and ground state.", "The gap in r²SCAN is typically 20 to 30% too narrow, by our tests."], "caution": "Some of these results are doubtful; see the notes after them.", "structure": {"cell": {"a": 5.437, "b": 7.432, "c": 7.423, "alpha": 61.8, "beta": 87.92, "gamma": 69.71}, "sites": [["Cs", "2i", 0.2077, 0.0944, 0.1972], ["C", "2i", 0.2005, 0.4675, 0.6179], ["O", "2i", 0.2739, 0.5335, 0.136], ["O", "2i", 0.3735, 0.7484, 0.669], ["N", "2i", 0.0487, 0.677, 0.4768], ["N", "2i", 0.1511, 0.2915, 0.641], ["N", "2i", 0.4235, 0.4001, 0.7489], ["N", "2i", 0.4963, 0.4545, 0.2428]], "relaxed_in": "r²SCAN", "starting_structure": "a measured one from the Crystallography Open Database"}, "values": {"electron_mass_mₑ": "over 50", "electron_masses_by_direction_mₑ": {"at 3° from c": 26, "at 5° from a": "over 50", "at 3° from the normal to the ac plane": "over 50"}, "electron_density_of_states_mass_mₑ": 23, "effective_density_of_conduction_states_at_300_K_per_cm3": 2.7e+21, "conduction_bottom_at": "zone-boundary point k = (0.5, 0.5, 0)", "distance_to_the_next_conduction_band_eV": 0.62, "hole_mass_mₑ": 20, "hole_masses_by_direction_mₑ": {"at 16° from b": 15, "at 3° from the normal to the ab plane": 21, "at 18° from the normal to the bc plane": 29}, "hole_density_of_states_mass_mₑ": 13, "effective_density_of_valence_states_at_300_K_per_cm3": 1.2e+21, "valence_top_at": "Γ", "distance_to_the_next_valence_band_eV": 0.2}, "ground_state": {"method": "r²SCAN", "program": "dft", "energy_above_hull_meV_per_atom": 674, "magnetic_order": "none"}, "notes_on_the_results": {"notes": ["Electrons, whose edge lies at the zone-boundary point k = (0.5, 0.5, 0): 25.9 mₑ at 3° from c, 63 at 5° from a and 370 at 3° from the normal to the ac plane, with a harmonic mean of 52. Their density-of-states mass, with all bands and valleys, is 22.8 mₑ. At the edge's own wavevector, the next band lies 0.77 eV higher. Among the states within 0.1 eV of the edge, that vertical distance falls to about 0.62 eV.", "HSE06 puts the valence top at zone-boundary point k = (0, 0.5, 0), so the holes' masses may differ from these."], "on_the_method": {"known_error": "We have no test on bands as narrow as its electrons' and holes', whose masses depend strongly on the functional, and whose real carriers often hop as small polarons."}}, "run_times": {"this_property": ["r²SCAN single point with band energies, 4 runs (16 atoms, 45 k-points): from 7 s (bands at 122 k-points) to 17 s (bands at 320 k-points) on 16 vCPUs (Intel Xeon), summing to 49 s.", "BoltzTraP2, band interpolation and Boltzmann transport (16 atoms, 3 bands, 314 irreducible k-points): 2 s on 4 vCPUs (AMD EPYC).", "Together these used 13 vCPU-minutes."]}}